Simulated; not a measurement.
{"formula": "BaW2O6", "space_group": "C2/m", "property": "band gap and magnetic moments under pressure", "method": {"name": "r²SCAN+U (U = 3 eV on W), from cells of slightly less and more volume with the shape and atoms relaxed, at 0 K", "program": "dft", "known_error": "In our tests of r²SCAN on nine mostly stiff crystals without moments, the gap's dE/d ln V was on average 1.0 eV from the measured one and its dE/dP 7 meV per GPa, though a soft crystal's error per GPa can be many times that, and those tests say nothing of a magnet's slopes."}, "notes": ["The slopes leave out spin–orbit coupling, which can change them.", "The remaining notes are on the crystal's structure and ground state.", "The gap in r²SCAN+U may be too narrow, but a U on Mo or W can also open a gap in a crystal that is really a metal.", "The magnetic orders were compared without spin–orbit coupling, which is strong on W, and can change which is lowest.", "r²SCAN+U can choose the wrong magnetic order, or give one to a crystal that really has none.", "A U can give moments to a compound with one d electron that really has none, as it does the metal SrVO₃, and VO₂, whose ions really pair."], "caution": "Some of these results are doubtful; see the notes after them.", "structure": {"cell": {"a": 5.131, "b": 9.695, "c": 5.674, "beta": 92.83}, "sites": [["Ba", "2a", 0, 0, 0], ["W", "4h", 0, 0.3424, 0.5], ["O", "4i", 0.3948, 0, 0.697], ["O", "8j", 0.1922, 0.1902, 0.3121]], "relaxed_in": "r²SCAN+U (U = 3 eV on W)", "starting_structure": "a calculated one from the Alexandria database"}, "values": {"gap_slope_with_pressure_meV_per_GPa": -12.7, "gap_slope_with_log_volume_eV": 1.05, "least_direct_gap_slope_with_log_volume_eV": 0.71, "log_moment_slope_with_log_volume": 0.11, "hydrostatic_bulk_modulus_GPa": 82.4}, "ground_state": {"method": "r²SCAN+U", "program": "dft", "energy_above_hull_meV_per_atom": 68, "band_gap_eV": 1.85, "band_gap_with_spin_orbit_eV": 1.84, "magnetic_order": "ferromagnetic", "kind_of_order_is_decided_in_this_method": false}, "notes_on_the_results": {"notes": ["With 2% less and more volume (steps of 0.02 in ln V), and the shape and atoms relaxed, in the same magnetic order, the pressure changes by +1.72 and −1.58 GPa, which is a bulk modulus of 82.4 GPa. Each 1% of volume changes a by 0.25%, b by 0.09% and c by 0.65%, and the angles too.", "The r²SCAN+U gap changes by −22 meV when squeezed and by +20 meV when stretched, so dE/d ln V is 1.05 eV and dE/dP is −12.7 meV per GPa.", "The least direct gap changes by −15 meV when squeezed and by +13 meV when stretched, so its dE/d ln V is 0.71 eV and its dE/dP is −8.6 meV per GPa.", "The integral of the spin density's size, which is 0.24 μB per atom, changes by −0.23% when squeezed and by +0.22% when stretched, so d ln m/d ln V is 0.11. The net moment doesn't change.", "A slope of under 1 eV in the volume is within the method's error, so even its sign is unsure.", "The remaining notes are on the crystal's structure and ground state.", "The magnetic order is undecided, since the lowest states are too close to rank with confidence.", "The gap depends on the order: in r²SCAN+U and on the same k-points, another state, with opposed spins and no net moment, has a gap that is 0.10 eV wider.", "A U works against bonds between atoms of Mo or W, and favours moments in their place: in our tests with r²SCAN, it removed the pairs of MoO₂'s measured structure, and took the real La₂Mo₂O₇ from 9 to 67 meV per atom above the hull. Here such atoms have moments and lie near enough to bond, so those moments, the structure and any gap may be false, and the crystal may seem more stable than it is."]}, "run_times": {"this_property": ["r²SCAN+U relaxation in a fixed cell, 7 runs (9 atoms, 300 k-points, spin-polarised): from 15 s (2 steps) to 34 s (7 steps) on 16 vCPUs (AMD EPYC), summing to 3.0 min.", "r²SCAN+U single point with band energies, 3 runs (9 atoms, 300 k-points, spin-polarised): from 9 s to 16 s (both of those: bands at 86 k-points) on 16 vCPUs (AMD EPYC), summing to 40 s.", "Together these used 58 vCPU-minutes."]}}